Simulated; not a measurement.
{"title": "Diffusion of Sn through Nb₂N, by Nb vacancies", "series": ["Guests in Nb₂N, on the Nb site", "Sn in conducting nitrides, on a metal's site"], "method": "Plane-wave PAW DFT in our DFT code, in a neutral periodic cell of the ideal crystal, of fixed size, at 0 K, with no zero-point energy or spin–orbit coupling. The learned potential PET-OMat-S 1.0 proposed starting structures, and gives none of the values. r²SCAN relaxed them with quicker settings: a 2×2×2 k-mesh, a smearing of 0.2 eV, coarser grids, larger cores for a host's late metals, and plane waves that fade out around 390 eV. r²SCAN's energies are single points at those structures, on a 6×6×6 mesh (interpolated from a coarser one) with that cutoff at 510 eV and a search for lower electronic and magnetic states, and are extrapolated from a smearing of 0.1 eV to none. PBEsol, RPBE and optB86b-vdW gave single points on the coarse mesh, with spin only where r²SCAN has moments and with those structures stretched to each one's own lattice, and take r²SCAN's correction for the mesh.", "search": "The potential found 32 forms and tried 144 paths between them. r²SCAN then made 21 relaxations, screened the saddles that could matter by single points, and made 15 climbing-image elastic bands, from bent starts. No saddle's vibrations were calculated. The search allows one vacancy, within 5.5 Å of the guest, and at most one host atom on a wrong site, so it leaves out clusters of vacancies. This is diffusion through the perfect lattice, while in a real film grain boundaries are often much faster.", "definitions": "The migration barrier is the highest saddle of the lowest path found on which the guest can travel without end, over the defect's lowest form. The pair has to travel as a whole, so the vacancy must also get round the guest, or leave it and come back. A binding energy is positive where the two attract. The activation energies are the highest saddle over the lone guest on its site, with and without the cost of making the vacancy, and hold at low temperature while few guests are paired. But where a vacancy costs less than the binding energy, most guests on these sites are paired in equilibrium, so the one with equilibrium vacancies counts from the pair, and equals the migration barrier. Clusters aren't allowed for. A guest that prefers another sort of site has to pay that difference too. A removed host atom goes to a reservoir at either of two limits. Each is where the host meets that pure element (body-centred cubic Nb; N₂ gas) or, if that comes first, where the other element's vacancies cost nothing. Each method has its own limits, which are named as in r²SCAN. These are outer bounds, which ignore antisites, the host's other compounds and any that the guest would form. A relaxation volume is by how much the defect would swell the crystal at a fixed shape (which the bulk modulus also assumes), and directions are on the conventional cell's three axes.", "known_errors": "Against measurements, the main method's activation energies with equilibrium vacancies, taken at a pure element's chemical potential or midway between the two and not at these records' narrower limits, were 51% off on average (2.25 eV, and at worst 101% too high, for Mo in MoSi₂) for 10 cases in TiC, ZrC, NbC, NiAl, MoSi₂, TiSi₂, CoSi₂ and TiN, and 9 were too high. That misses our mark for the values. The other functionals erred alike. The cell's size and the search's limits explain a part. The rest, which wasn't tested, is probably that real samples are off stoichiometry, and diffuse by clusters of defects or along boundaries. So diffusion in a real film may be many decades faster. The barrier wasn't checked apart from the other terms. In tests, a final mesh 1.6 times as dense moved 9 barriers by 0.01 eV on average (0.4% of their size, and 0.03 eV at most), and 21 vacancies' formation energies by 0.03 eV on average (1.4% of their size, and 0.13 eV at most). Cells of twice the size moved 14 barriers by 0.09 eV on average (3.0% of their size, and 0.39 eV at most), and 12 vacancies' formation energies by 0.07 eV on average (2.3% of their size, and 0.29 eV at most). VASP in our DFT code's place moved 7 barriers by 0.01 eV on average (0.3% of their size, and 0.02 eV at most), and 4 vacancies' formation energies by 0.01 eV on average (0.3% of their size, and 0.02 eV at most). The search can miss a lower path or form. Of 53 routes that a test searched again, twice as hard and with other potentials, 4 ended with a saddle or a resting form over 0.1 eV lower, and 2 with one that much higher, by up to 23% of the barrier. Binding energies are less sure in proportion. The denser mesh moved 7 of them by 0.03 eV on average (9% of their size, and 0.06 eV at most), and the larger cells moved 10 by 0.04 eV (10%, and 0.14 eV at most).", "doubts": ["Some of these results are doubtful; see the notes after them."], "host": {"name": "Nb₂N", "structure": "ε-Fe₂N type, a hexagonal metal with half its octahedral holes filled", "space_group": "P-31m (162)", "r²SCAN lattice constants, Å": [5.304, 5.304, 4.977], "r²SCAN bulk modulus, GPa": 270, "supercell": "108 sites, at least 11.72 Å from their images", "formation energy, eV per atom": {"r²SCAN": -1.05, "PBEsol": -1.07, "RPBE": -0.81, "optB86b-vdW": -1.05}, "r²SCAN mean Bader charges, e": {"Nb": 0.89, "N": -1.78}, "r²SCAN chemical potentials, in eV from the pure elements'": {"Nb-rich": {"Nb": 0.0, "N": -3.15}, "N-rich": {"Nb": -1.58, "N": 0.0}}}, "values": {"migration barrier, eV": {"r²SCAN": 3.52, "PBEsol": 3.56, "RPBE": 3.36, "optB86b-vdW": 3.51}, "vacancy's formation energy, eV": {"against pure Nb": {"r²SCAN": 2.93, "PBEsol": 3.18, "RPBE": 2.66, "optB86b-vdW": 3.1}, "Nb-rich": {"r²SCAN": 2.93, "PBEsol": 3.18, "RPBE": 2.66, "optB86b-vdW": 3.1}, "N-rich": {"r²SCAN": 1.35, "PBEsol": 1.58, "RPBE": 1.44, "optB86b-vdW": 1.52}}, "activation energy with equilibrium vacancies, eV": {"Nb-rich": {"r²SCAN": 5.79, "PBEsol": 6.11, "RPBE": 5.38, "optB86b-vdW": 5.9}, "N-rich": {"r²SCAN": 4.22, "PBEsol": 4.5, "RPBE": 4.16, "optB86b-vdW": 4.32}}, "binding energy of the lowest pair, eV": {"r²SCAN": 0.65, "PBEsol": 0.64, "RPBE": 0.64, "optB86b-vdW": 0.71}, "activation energy at a fixed concentration of vacancies, eV": {"r²SCAN": 2.86, "PBEsol": 2.93, "RPBE": 2.72, "optB86b-vdW": 2.8}, "r²SCAN binding energy of a pair 5.31 Å apart, partly with the quicker settings, eV": -0.04, "the path's highest hop that moves the guest": {"in which": "the guest moves 2.73 Å", "its top over the lowest pair, eV": {"r²SCAN": 1.11, "PBEsol": 1.09, "RPBE": 1.04, "optB86b-vdW": 1.1}}, "directions": "That barrier is for travel within the (0 0 1) plane or any equivalent. A vacancy that goes further than 5.5 Å from the guest wasn't tried, and might open more directions at that barrier.", "migration barrier in all three dimensions (an upper bound), eV": {"r²SCAN": 3.96, "PBEsol": 3.9, "RPBE": 3.76, "optB86b-vdW": 3.86}, "agreement": "r²SCAN, PBEsol, RPBE and optB86b-vdW put the migration barrier from 3.36 to 3.56 eV, a spread of 6% of r²SCAN's value."}, "rates": {"about": "Each is log₁₀ of a rate in s⁻¹, as ν exp(−E/kT) with that functional's energy. ν is 4.3 THz, the frequency in a sine-shaped well of the limiting hop's r²SCAN height, length and mass. That leaves out the entropy and the number of equivalent hops, which can add two or more decades, and an error of 0.1 eV is 0.75 decades at 400 °C.", "one pair's passages over the highest saddle": {"100 °C": {"r²SCAN": -34.9, "PBEsol": -35.5, "RPBE": -32.8, "optB86b-vdW": -34.8}, "400 °C": {"r²SCAN": -13.7, "PBEsol": -14.0, "RPBE": -12.5, "optB86b-vdW": -13.6}, "800 °C": {"r²SCAN": -3.9, "PBEsol": -4.1, "RPBE": -3.2, "optB86b-vdW": -3.9}}}, "the lowest form, in r²SCAN": {"form": "The guest lies off the sites, 1.31 Å from the nearest. Empty or shared sites: N (1.3 Å from the guest), Nb (1.5 Å from the guest), Nb (1.6 Å from the guest). An atom of N (3.9 Å from the guest) lies off the sites, 2.12 Å from an atom of Nb.", "guest's nearest atoms' distances, Å": {"Nb": [2.7, 2.71, 2.86, 2.87, 3.19, 3.27], "N": [3.09, 3.13]}, "guest's Bader charge, e": -0.52, "guest's Bader volume, Å³": 26.0, "guest's moment, μB": 0.0, "relaxation volume, Å³": 3.5, "atoms around the guest (x y z from it, Å)": "Nb 1.95 1.36 1.29; Nb -1.95 1.37 -1.30; Nb -1.82 -1.79 -1.29; Nb 1.78 -1.79 1.35; N -0.06 -1.79 -2.51; N 0.02 -1.78 2.57; Nb 0.87 2.84 -1.17; Nb -0.93 2.87 1.27"}, "the highest saddle, in r²SCAN": {"on a hop in which": "an atom of Nb moves 2.86 Å", "that atom's nearest atoms' distances, Å": {"N": [2.08, 2.55, 2.59], "Nb": [2.58, 2.59]}, "guest's nearest atoms' distances, Å": {"N": [2.38, 2.41, 2.41], "Nb": [2.92, 2.96, 2.97, 3.06, 3.07, 3.07, 3.08, 3.08]}, "guest's Bader charge, e": 0.05, "guest's Bader volume, Å³": 19.1, "guest's moment, μB": 0.0, "relaxation volume, Å³": 2.6, "atoms around the guest (x y z from it, Å)": "N -1.01 1.72 1.30; N 1.91 -0.03 -1.46; N -0.94 -1.68 -1.46; Nb 0.87 -1.54 2.33; Nb 0.88 1.55 2.36; Nb -1.80 0.01 2.37; Nb -0.02 3.06 -0.07; Nb -2.66 1.53 -0.06; Nb -0.01 -3.07 -0.12; Nb 2.68 1.51 -0.14; Nb -2.66 -1.56 -0.14; Nb 2.67 -1.55 -0.16; Nb -1.72 -0.05 -2.61; Nb 0.91 1.46 -2.62; Nb 0.92 -1.62 -2.60"}, "path": {"about": "Energies here are r²SCAN's with the quicker settings, over form A, which is the lowest with the final ones. These hops can be repeated without end, and each round advances the guest by 2.65 Å along [1 1 0] on average.", "forms": {"A": {"energy, eV": 0.0, "form": "The guest lies off the sites, 1.31 Å from the nearest. Empty or shared sites: N (1.3 Å from the guest), Nb (1.5 Å from the guest), Nb (1.6 Å from the guest). An atom of N (3.9 Å from the guest) lies off the sites, 2.12 Å from an atom of Nb."}, "B": {"energy, eV": 0.38, "form": "The guest is on a site of Nb, 0.27 Å from its centre. Empty site: Nb (2.8 Å from the guest)."}, "C": {"energy, eV": 0.52, "form": "The guest is on a site of Nb, 0.13 Å from its centre. Empty site: Nb (3.0 Å from the guest)."}, "D": {"energy, eV": 0.69, "form": "The guest is on a site of Nb, 0.11 Å from its centre. Empty site: Nb (5.2 Å from the guest)."}, "E": {"energy, eV": 0.6, "form": "The guest is on a site of Nb, 0.12 Å from its centre. Empty site: Nb (5.3 Å from the guest)."}}, "hops": [{"from": "B", "to": "C", "in which": "the guest moves 2.73 Å", "top, eV": 1.1}, {"from": "C", "to": "D", "in which": "an atom of Nb moves 2.9 Å", "top, eV": 3.37}, {"from": "D", "to": "E", "in which": "an atom of Nb moves 2.86 Å", "top, eV": 3.46}, {"from": "E", "to": "D", "in which": "an atom of Nb moves 2.86 Å", "top, eV": 3.46}, {"from": "D", "to": "C", "in which": "an atom of Nb moves 2.9 Å", "top, eV": 3.37}, {"from": "C", "to": "B", "in which": "an atom of Nb moves 3.01 Å", "top, eV": 3.47}]}, "notes_on_the_results": {"doubts": ["The host's atoms are arranged otherwise in the lowest pair than round the lone vacancy. The other methods take r²SCAN's choice for each, which may itself make their binding energies differ."]}, "run_times": ["r²SCAN relaxation of the perfect supercell, in our DFT code (108 atoms): 61 s on 16 vCPUs (AMD EPYC).", "r²SCAN single points at the full cutoff, on the fine mesh with a search for lower electronic states, and on the coarse mesh, in our DFT code, 2 runs (107 to 108 atoms): 606 to 679 s each on 16 vCPUs (AMD EPYC).", "single points in PBEsol, RPBE, optB86b-vdW, in our DFT code, 2 runs (107 to 108 atoms): 134 to 146 s each on 8 vCPUs (AMD EPYC).", "relaxations of a reference crystal or molecule in each functional, in our DFT code, 8 runs (1 to 9 atoms): 7 to 87 s each on 8 vCPUs (AMD EPYC).", "a search for forms and paths with the learned potential PET-OMat-S 1.0, which only proposes structures (107 atoms): 1,124 s on 8 vCPUs (Intel Xeon).", "a stretch of the search for the lowest path, which is many r²SCAN relaxations and elastic bands, in our DFT code (107 atoms): 310 s on one H100.", "r²SCAN single points at the full cutoff, on the fine mesh with a search for lower electronic states, and on the coarse mesh, in our DFT code, 11 runs (107 to 108 atoms): 31 to 45 s each on one H100.", "single points in PBEsol, RPBE, optB86b-vdW, in our DFT code, 2 runs (107 to 108 atoms): 12 to 76 s each on one H100.", "a search for single sites' forms with the learned potential PET-OMat-S 1.0, which only proposes structures, 2 runs (107 to 108 atoms): 74 to 229 s each on 4 vCPUs (AMD EPYC, Intel Xeon).", "r²SCAN relaxations of one site, in our DFT code, 2 runs (107 to 108 atoms): 58 to 442 s each on 8 vCPUs (AMD EPYC)."]}